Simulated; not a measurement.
{"formula": "Ce2TaIr4Si3", "space_group": "P-4m2", "property": "plasma frequency and Fermi velocity", "method": {"name": "r²SCAN", "program": "The DFT code and BoltzTraP2 26.3.1", "known_error": "In our tests on 28 metals, its plasma frequencies missed the measured ones by 13% in the median and were mostly too high, most of all in the magnets Fe and FeSn, at 1.7 and 2.6 times the measured."}, "notes": ["BoltzTraP2 interpolated the bands from 1020 irreducible k-points. The sums over the Fermi surface are at 300 K, without spin–orbit coupling. The plasma frequency is Drude's, unscreened. All electrons are taken to have one mean free path λ, which isn't calculated. Correlations that make electrons heavier are left out.", "These are the figures of the magnetic order that is given, and can change much with that order.", "Where Ce's 4f states lie at the Fermi level, their correlation can make the real velocity and plasma frequency far lower.", "The remaining notes are on the crystal's structure and ground state.", "r²SCAN leaves the 4f electron of trivalent Ce at the Fermi level, which can make an insulator a metal. A partly filled 4f shell has several states in r²SCAN, and a calculation can end in one that is up to 0.1 eV per atom above the lowest.", "r²SCAN can give a metal moments that are too large, or that the real one lacks, and can choose the wrong order."], "caution": "The crystal's structure or ground state is in some doubt; see the notes after the results.", "structure": {"cell": {"a": 4.151, "c": 10.288}, "sites": [["Ce", "2g", 0, 0.5, 0.2573], ["Ta", "1a", 0, 0, 0], ["Ir", "1c", 0.5, 0.5, 0.5], ["Ir", "1d", 0, 0, 0.5], ["Ir", "2g", 0, 0.5, 0.8589], ["Si", "1b", 0.5, 0.5, 0], ["Si", "2g", 0, 0.5, 0.6246]], "relaxed_in": "r²SCAN", "starting_structure": "a calculated one from the Alexandria database"}, "values": {"plasma_frequency_eV": 1.37, "rms_fermi_velocity_1e5_m_per_s": 1.2, "resistivity_times_mean_free_path_1e-16_ohm_m2": 42.0, "lowest_plasma_frequency_eV": 0.72, "highest_plasma_frequency_eV": 1.6, "resistivity_times_mean_free_path_along_best_axis_1e-16_ohm_m2": 32.3, "resistivity_times_mean_free_path_along_worst_axis_1e-16_ohm_m2": 105}, "ground_state": {"method": "r²SCAN", "program": "dft", "energy_above_hull_meV_per_atom": 0, "magnetic_order": "antiferromagnetic", "kind_of_order_is_decided_in_this_method": false}, "notes_on_the_results": {"notes": ["The plasma frequency is 1.60 eV in the ab plane and 0.72 along c, with a root mean square of 1.37. On their own k-mesh, these sums have 0.89 states per eV and atom at the Fermi level.", "The resistivity times λ is 32.3 × 10⁻¹⁶ Ω m² in the ab plane and 105 along c, with a harmonic mean of 42.0.", "The remaining notes are on the crystal's structure and ground state.", "The magnetic order is undecided, since the lowest states are too close to rank with confidence."]}, "run_times": {"this_property": ["r²SCAN single point with band energies, 12 runs (20 atoms, 288 k-points, spin-polarised): from 37 s (bands at 40 k-points) to 2.3 min (bands at 320 k-points) on 16 vCPUs (AMD EPYC), summing to 19 min.", "BoltzTraP2, band interpolation and Boltzmann transport, 5 runs (20 atoms, 32 bands): from 5 s (40 irreducible k-points) to 14 s (1,020 irreducible k-points) on 4 vCPUs, summing to 39 s.", "Together these used 5.2 vCPU-hours."]}}